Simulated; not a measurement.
{"capacitor": "A film of polar (Pca2₁) Hf₀.₅Zr₀.₅O₂ (001), 6 cation planes thick, at the polar bulk's lattice, between N-ended TiN(111) electrodes", "model": "It's a periodic stack at 0 K, which starts as one domain with abrupt, coherent interfaces, though the search may move their outermost anions. One slab of the electrode joins the film's top to the next image's bottom, which shorts the capacitor. The cell's area is 79.2 Å², each plane has 6 of the film's cations, and the electrodes are strained onto it. The alloy is one ordered arrangement, with the same composition in every layer, so its gap can differ from a random alloy's. Unless a change is named, the film starts stoichiometric, with each face ending in half of a plane of O, one for each outermost cation. Polarisation is counted from the cubic fluorite's, with every O kept between its two planes of cations.", "method": "Plane-wave PAW DFT in VASP 6.6.1 at 520 eV, with 2 irreducible k-points, Gaussian smearing of 0.15 eV and no spin. For each face the learned potential PET-MAD proposed structures, from a basin-hopping search of the registry and the outermost atoms' places, at one orientation of the electrode. Where it found several low ones, they were ranked by three DFT steps each, in a film of 6 cation planes whose middle was held as in the bulk. The whole stack's atoms and its third cell vector were then relaxed in r²SCAN+rVV10, with PET-MAD proposing the steps. Every other method is a single point on that structure. A barrier is the distance from the Fermi level to the film's band edge, extrapolated to its outermost cations along the straight line of the electrostatic potential at its middle's atoms, whose slope is the field. In a polar (001) fluorite that line is fitted with a tail from each face, which falls to 31% a plane, so its field is the one that the middle would have without the faces' distortions. r²SCAN+rVV10's edges are those of a crystal that repeats the film's middle, on a Γ-centred mesh and without spin–orbit coupling. Each other method's edges are those, moved by its difference from r²SCAN+rVV10 in the bulk. r²SCAN+rVV10, PBEsol, LDA and RPBE, whose gaps are too small, are each self-consistent in the whole stack. The values with HSE06's edges keep r²SCAN+rVV10's potential and Fermi level in the stack. The polarisation is the Berry phase of the crystal that repeats the middle, and the displacement field adds the electrons' response to the film's field, by PBEsol's optical permittivity. A layer's offset is null where it lacks a fifth or more of the bulk's anions. A contact is a pair within 1.2 times the sum of its covalent radii, and isn't a bond where anions lie between two metals.", "known_errors": "These ideal interfaces miss our marks against measured ones, which are rough, oxidised and full of defects. Our 52 barriers with HSE06's edges are a mean of 0.6 eV (28%) off, counting three that we couldn't calculate as wholly wrong, and their changes between electrodes 0.47 eV (94%), with 71% of signs right. In GaN the Fermi level always came out too near the valence band, by up to 1.2 eV. In our own tests, HSE06 in the whole stack differed from its edges alone by a mean of 0.15 eV, and by up to 0.7 (25%). An electrode twice as thick moved two stacks' barriers by up to 0.07 eV (3%), and Quantum ESPRESSO matched VASP's PBEsol barriers to a mean of 0.01 eV (under 1%). The barriers' changes on switching also miss our mark. Eight are a mean of 0.7 eV (130%) from measured ones, which is worse than guessing no change. SrRuO₃'s screening length on BaTiO₃ is 2.1 and 3.4 times two measured ones. An electrode twice as thick moved two stacks' changes by 0.05 eV (14 and 10%). Faces of nearly the same energy can have very different barriers, and the search can miss a lower one. Between HfO₂, Hf₀.₅Zr₀.₅O₂ and ZrO₂ on one electrode, beyond the usual shift between those films, 30% of the barriers differed by over 0.25 eV (14% of their mean), and the worst by 2.5 eV, which can reverse the change on switching. So such a difference may come from the face that was found, and not from the film or electrode.", "numerical_checks": "The relaxation took 9 DFT points, and left a largest force of 0.018 eV/Å. A single point with spin ended with no moment over 0.05 µB.", "doubts": ["Some of these results are doubtful; see the notes after them."], "the_film's_bulk": {"lattice": "stress-free", "atoms_in_its_cell": 12, "that_cell's_r²SCAN+rVV10_edges_A": [5.245, 5.035, 5.057], "angles_deg": [90.0, 90.0, 90.0], "gaps_eV": {"r²SCAN+rVV10": 4.59, "PBEsol": 4.03, "LDA": 3.97, "RPBE": 4.14, "TASK": 5.33, "HSE06": 5.75}, "the_polar_phase's_r²SCAN+rVV10_polarisation_across_the_film_uC_per_cm2": 54.7, "its_PBEsol_optical_permittivity": 5.22}, "the_electrodes": {"crystal": "rock-salt TiN", "face": "N-ended TiN(111)", "r²SCAN+rVV10_bulk_a_b_c_A": [4.222, 4.222, 4.222], "principal_strains_to_fit_the_film_percent": [1.4, 1.2], "atomic_planes": 11, "atoms_in_its_first_plane": {"N": 10}}, "polarised_upwards": {"outcome": "It stays polar, with 130% of the bulk's polarisation across its middle.", "between_the_outermost_cation_planes_A": 12.29, "r²SCAN+rVV10_in_the_middle": {"upward_polarisation_of_its_structure_at_no_field_uC_per_cm2": 71.0, "strain_across_the_film_percent": -1.8}, "r²SCAN+rVV10_cation_planes_from_the_bottom": {"height_A": [0.0, 2.52, 5.03, 7.53, 9.97, 12.29], "cations'_offset_above_their_layer's_anions_A": [null, 0.37, 0.38, 0.4, 0.41, null], "that_offset_in_the_bulk_A": [0.29, 0.29, 0.29, 0.29, 0.29, 0.29], "states_at_the_Fermi_level_per_eV_and_cation": [0.00018, 9.7e-06, 4e-06, 3.2e-05, 0.00028, 0.0043], "nearest_phase_of_each_pair_of_neighbouring_layers": ["polar upwards", "polar upwards", "polar upwards", "polar upwards, but distorted", "polar upwards, but distorted"], "cations'_mean_Bader_charge_e": [2.62, 2.66, 2.67, 2.67, 2.67, 2.59]}, "r²SCAN+rVV10_interfaces": {"bottom": {"outermost_cations_to_the_electrode's_first_plane_A": 3.68, "that_plane's_buckling_A": 0.27, "outermost_non-metals'_heights_beyond_those_cations_A": {"O": [1.16, 1.26, 1.31, 1.32, 1.34, 1.39]}, "contacts_from_the_film_to_the_electrode": [{"pair": "O–Ti", "per_nm2": 8.8, "shortest_and_mean_A": [1.92, 2.03]}, {"pair": "Hf–Ti", "per_nm2": 5.0, "shortest_and_mean_A": [3.08, 3.5]}, {"pair": "Zr–Ti", "per_nm2": 6.3, "shortest_and_mean_A": [3.31, 3.71]}], "Bader_charge_of_the_electrode's_nearer_half_e_per_nm2": 2.81, "outermost_non-metals'_mean_Bader_charges_e": {"O": -1.28}, "search": "PET-MAD relaxed 192 structures, and DFT tried 4. In J/m² over the chosen one they had 0.00, 0.02, 0.00, 0.10 in r²SCAN+rVV10, roughly, and 0.00, 0.04, 0.07, 0.11 on PET-MAD."}, "top": {"outermost_cations_to_the_electrode's_first_plane_A": 2.11, "that_plane's_buckling_A": 0.13, "outermost_non-metals'_heights_beyond_those_cations_A": {"O": [-0.17, -0.15, -0.15, -0.14, -0.07, 0.5]}, "contacts_from_the_film_to_the_electrode": [{"pair": "O–Ti", "per_nm2": 1.3, "shortest_and_mean_A": [2.02, 2.02]}, {"pair": "Hf–N", "per_nm2": 6.3, "shortest_and_mean_A": [2.24, 2.53]}, {"pair": "Zr–N", "per_nm2": 7.6, "shortest_and_mean_A": [2.28, 2.56]}, {"pair": "Zr–Ti", "per_nm2": 11.4, "shortest_and_mean_A": [3.13, 3.49]}, {"pair": "Hf–Ti", "per_nm2": 11.4, "shortest_and_mean_A": [3.21, 3.53]}], "the_film_is_reconstructed_here": "Its atoms under the outermost cations lie up to 0.7 Å from the bulk's sites.", "Bader_charge_of_the_electrode's_nearer_half_e_per_nm2": -3.57, "outermost_non-metals'_mean_Bader_charges_e": {"O": -1.26}, "search": "PET-MAD relaxed 192 structures, and DFT tried 4. In J/m² over the chosen one they had 0.00, 0.02, 0.03, 0.18 in r²SCAN+rVV10, roughly, and 0.00, 0.01, 0.03, 0.10 on PET-MAD."}}, "r²SCAN+rVV10_structure": {"formula": "O72Hf18Zr18N60Ti50", "cell_A": [[5.245, 0.0, 0.0], [0.005, 15.105, 0.0], [1.295, 0.964, 29.807]], "only_these_atoms_are_printed": "those from 0.7 Å inside the outermost cations' planes to 3.7 Å outside", "atoms_x_y_z_A": "N 3.00 13.09 -3.65; N 0.36 14.48 -3.64; N 0.41 2.33 -3.63; N 0.34 5.48 -3.63; N 0.36 11.53 -3.58; N 3.03 0.99 -3.56; Ti 2.15 14.54 -2.85; Ti 4.93 3.86 -2.80; Ti 4.68 12.96 -2.63; O 3.53 14.31 -1.39; O 0.94 13.80 -1.34; O 0.99 4.01 -1.32; O 3.97 11.77 -1.31; O 3.77 3.87 -1.26; O 3.53 8.90 -1.16; Zr 2.42 2.86 -0.06; Hf 4.65 10.22 -0.06; Zr 2.45 12.78 -0.06; Hf 5.00 15.06 0.00; Hf 5.07 4.93 0.09; Zr 2.52 7.77 0.09; O 0.67 1.70 0.41; O 0.63 6.76 0.41; O 3.30 1.09 0.52; O 0.70 11.76 0.58; O 3.31 5.99 0.59; O 2.04 6.94 12.12; O 4.69 0.73 12.14; O 4.64 5.78 12.14; O 2.10 1.93 12.15; Hf 0.14 7.59 12.22; O 2.04 12.07 12.22; Hf 0.18 2.53 12.24; Zr 2.78 0.11 12.26; Zr 2.66 10.20 12.28; Hf 0.17 12.74 12.36; Zr 2.77 5.12 12.38; O 4.50 10.98 12.79; N 0.79 14.01 14.32; N 3.30 9.36 14.34; N 3.41 3.49 14.35; N 0.68 7.95 14.37; N 0.85 4.93 14.39; N 0.69 1.97 14.43; N 1.00 11.00 14.43; N 3.31 0.43 14.45; N 3.37 6.40 14.45; N 3.46 12.61 14.45; Ti 4.35 10.95 14.80; Ti 1.63 6.46 15.27; Ti 4.31 4.95 15.30; Ti 1.66 3.45 15.30; Ti 1.58 0.43 15.31; Ti 4.21 1.95 15.32; Ti 4.21 7.96 15.33; Ti 4.30 14.03 15.33; Ti 1.74 12.52 15.35; Ti 1.61 9.48 15.36"}}, "notes_on_the_results": {"doubts": ["The film is too thin to have a bulk-like middle, so no barrier or field is given, and its polarisation is rough.", "In this stack, the bottom electrode's plane 2, counted from the film, rearranged, with atoms 0.8 Å (rms) from its crystal's sites."]}, "run_times": ["r²SCAN+rVV10 relaxation of the film's bulk crystal in VASP (12 atoms): 974 s on 32 vCPUs (AMD EPYC).", "r²SCAN+rVV10, PBEsol, LDA, RPBE, TASK band edges of the film's bulk crystal in VASP (12 atoms): 110 s on 32 vCPUs (AMD EPYC).", "HSE06 band edges of the film's bulk crystal in VASP (12 atoms): 2,856 s on 32 vCPUs (AMD EPYC).", "r²SCAN+rVV10 Berry phases and PBEsol optical permittivity of the film's bulk crystal in VASP (12 atoms): 1,084 s on 32 vCPUs (AMD EPYC).", "r²SCAN+rVV10 relaxation of an electrode's bulk crystal in VASP (8 atoms): 752 s on 16 vCPUs (AMD EPYC).", "search for an interface's structure with the learned potential PET-MAD, 2 runs (182 atoms): 984 to 1,225 s each on 32 vCPUs (AMD EPYC).", "first relaxation of a capacitor with the learned potential PET-MAD, 7 runs (218 atoms): 18 to 25 s each on 8 vCPUs (AMD EPYC, Intel Xeon).", "r²SCAN+rVV10 relaxation of a capacitor in VASP, with steps from PET-MAD, 8 runs (218 atoms): 4,741 to 11,416 s each on 32 vCPUs (AMD EPYC, Intel Xeon).", "r²SCAN+rVV10 single point of a capacitor in VASP, with Bader charges by critic2 (218 atoms): 2,751 s on 32 vCPUs (AMD EPYC).", "PBEsol, LDA, RPBE single points of a capacitor in VASP (218 atoms): 2,827 s on 32 vCPUs (Intel Xeon).", "PBEsol single point of a capacitor in VASP (218 atoms): 2,251 s on 32 vCPUs (AMD EPYC).", "r²SCAN+rVV10 single point of a capacitor with spin in VASP (218 atoms): 3,053 s on 32 vCPUs (AMD EPYC).", "single points of a capacitor in VASP, with no result: 3,077 s on 32 vCPUs (Intel Xeon).", "r²SCAN+rVV10 band edges and Berry phase of a crystal that repeats the film's middle in VASP (12 atoms): 127 s on 32 vCPUs (AMD EPYC)."]}